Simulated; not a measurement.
{"step": "Ir(CH3C(O)CC(CH3)O)(acac)* → Ir(acac)* + CH3C(O)CC(CH3)O*", "abbreviations": {"acac": "acetylacetonate, C5H7O2"}, "face": "Ir(111)", "about": "Part of a network of reactions for the thermal atomic layer deposition of Ir on itself. The slab was cut from the crystal at rev-vdW-DF2's lattice (a = 3.859 Å), and is 11.1 Å thick, with its lowest 67% of atoms held. In rev-vdW-DF2's tests of this slab with Cl, CO and an adatom, a finer k-mesh than the energies' moved an energy of adsorption by up to 0.02 eV (1.0%), a wider cell (where the site was the same) by 0.05 eV (2.3%), and more held layers by 0.06 eV (2.9%), where the percentages are of those energies' mean size.", "method": "Plane-wave PAW DFT in our DFT code. rev-vdW-DF2 made the structures and vibrations, from starts that learned potentials proposed, and r²SCAN+rVV10, optB88-vdW and RPBE are single points on those structures. optB88-vdW is close kin to rev-vdW-DF2, so their agreement shows little, and RPBE has no dispersion, so it binds large fragments too weakly. A star marks what is adsorbed. Each fragment is alone in its cell on a clean face, where a film that grows is crowded and rough. Energies are electronic, with no zero-point energy unless they say so. The slab is Ir150, with its lowest 100 atoms held, in a cell of 1.61 nm² by 30 Å, with a dipole correction. Its k-mesh is 2×2 shifted for structures and 3×3 shifted for energies, which are extrapolated from a Gaussian smearing of 0.2 eV. Each energy had a search for lower electronic states. rev-vdW-DF2's also tested for a magnet, and the other methods have spin only where it found one. Wavenumbers are with the slab held still, so by the reduced mass the stretch of a bond to one of its atoms is too low, by up to about half where that atom is much the lighter. Reactants and products are each at their lowest found, and apart, from runs that aren't among those timed here. Atoms count as bonded within 1.22 times the sum of their covalent radii plus 0.1 Å, and hollows of different stacking aren't told apart.", "search": "The learned potential PET-MAD began 32 scans, and refined the lowest, which it also tried at 24 other places. Another learned potential climbed from 32 copies of the lowest tops. DFT tried 2 of the lowest paths, and a lower one may exist. Moves between sites and conformers are taken to be faster than the step. One calculator jumped between all these structures, which is the likely cause of any warning on its trajectory's energy.", "known_errors": ["Against 15 barriers of small molecules on Ru, Rh, Ir and NiAl, derived from measurements (three are those of functionals that match molecular beams, one of them RPBE), the mean absolute error was 0.41 eV (46% of the mean size) in rev-vdW-DF2, 0.50 (55%) in r²SCAN+rVV10, 0.35 (39%) in optB88-vdW and 0.16 (18%) in RPBE. On average rev-vdW-DF2 put the 7 from the gas 0.56 eV (77%) too low, the 5 splittings on the surface 0.29 eV (31%) too low and the 3 recombinations 0.28 eV (22%) too high. In rev-vdW-DF2, 29 differences between them of over 0.2 eV (0.87 on average) were 58% off, and 86% had the right sign. So rev-vdW-DF2 missed our pass mark (0.2 eV and 25%, with differences under 50% off and 85% right in sign). RPBE met it. Trends between faces are barely tested. No measured case had a halogen, a precursor or a large ligand, or was on Mo or a silicide.", "In all 26 whole reactions that were checked against tabulated enthalpies (of metal halides, carbonyls and RuO₄), all four methods put the way from the gaseous precursor to the film too far uphill, by a mean 1.6 to 1.9 eV a molecule (47% to 57% of the mean size). Their spread doesn't show this error, and how it's shared among the steps is unknown.", "A random 162 steps were searched again on PET-MAD alone, about three times as hard and from another seed. In rev-vdW-DF2 its top was over 0.1 eV lower (about 14% of a typical barrier) in 24, and that much higher in 11. Only 10 of the lower ones were converged saddles that lead to the products, and those were at most 0.5 eV lower.", "As a test of the program alone, VASP made r²SCAN+rVV10 single points on the same structures for 1099 steps of smaller fragments without spin. Its barriers differed from our DFT code's by a mean 0.004 eV (0.6% of their mean size), and by at most 0.03."], "outcome": "The top is a saddle that was converged on DFT's forces, with a negative curvature along its mode. DFT relaxations from its two sides gave the structures before and after it. Those could stop at 0.05 eV/Å, so either may be a shelf and no true minimum.", "top_above_the_reactants_eV": {"rev-vdW-DF2": 0.96, "r²SCAN+rVV10": 0.96, "optB88-vdW": 0.89, "RPBE": 0.7, "range": "0.26 eV, 30% of their mean size (0.07 eV without RPBE)"}, "reaction_energy_eV": {"rev-vdW-DF2": 0.24, "r²SCAN+rVV10": 0.2, "optB88-vdW": 0.21, "RPBE": -0.28, "range": "0.52 eV, 224% of their mean size (0.04 eV without RPBE)", "signs": "differ, but only by RPBE's"}, "rates": {"about": "By transition-state theory, at kT/h over the highest in free energy of the top and the two sides, with no tunnelling, diffusion or count of equivalent paths. Where two fragments meet, a constant is per site, and is to be multiplied by both coverages. The adsorbate's atoms vibrate harmonically on a rigid slab, with imaginary modes and those under 50 cm⁻¹ raised to that, which understates the entropy of what is loosely bound.", "°C": [200, 300, 400], "forward": {"rev-vdW-DF2_zero_point_change_to_the_top_eV": -0.02, "rev-vdW-DF2_prefactor_over_the_top_at_300_°C_per_s": "1.3e+14", "log10_rate_constant_per_s": {"rev-vdW-DF2": [4.0, 5.8, 7.1], "r²SCAN+rVV10": [4.0, 5.8, 7.1], "optB88-vdW": [4.7, 6.5, 7.7], "RPBE": [6.8, 8.2, 9.1], "range": [2.8, 2.4, 2.0], "range_without_RPBE": [0.7, 0.7, 0.6]}}, "backward": {"rev-vdW-DF2_zero_point_change_to_the_top_eV": -0.01, "rev-vdW-DF2_prefactor_over_the_top_at_300_°C_per_s": "3.7e+12", "log10_rate_constant_per_s": {"rev-vdW-DF2": [5.0, 6.4, 7.3], "r²SCAN+rVV10": [4.5, 6.0, 7.0], "optB88-vdW": [5.4, 6.7, 7.6], "RPBE": [2.3, 4.1, 5.4], "range": [3.1, 2.6, 2.2], "range_without_RPBE": [0.9, 0.7, 0.6]}}}, "in_rev-vdW-DF2": {"apart": {"Ir(CH3C(O)CC(CH3)O)(acac)*": "Ir to 3 Ir; C to 1 Ir (×3); O to 1 Ir (×2); C to 2 Ir", "Ir(acac)*": "Ir to 3 Ir; C to 1 Ir; O to 1 Ir", "CH3C(O)CC(CH3)O*": "O to 1 Ir (×2); C to 2 Ir"}, "along_the_path": {"before": {"eV_against_the_top_on_the_structures_mesh": -0.78, "parting_Ir1–O21_Å": 1.94, "bonded": "Ir to 3 Ir; C to 1 Ir (×2); C to 2 Ir; O to 1 Ir"}, "top": {"eV_against_the_top_on_the_structures_mesh": 0.0, "parting_Ir1–O21_Å": 2.69, "bonded": "Ir to 3 Ir; C to 1 Ir (×2); O to 1 Ir (×2); C to 2 Ir"}, "after": {"eV_against_the_top_on_the_structures_mesh": -0.36, "parting_Ir1–O21_Å": 3.52, "bonded": "Ir to 3 Ir; C to 1 Ir; O to 1 Ir (×2); C to 2 Ir"}}, "at_the_top": {"bonds_to_the_slab_Å": {"Ir1–Ir(s)": [2.52, 2.56, 2.58], "C8–Ir(s)": [2.26], "C20–Ir(s)": [2.35], "O21–Ir(s)": [2.17], "C22–Ir(s)": [2.09, 2.14], "O28–Ir(s)": [2.09]}, "own_bonds_Å": {"C2–C6": 1.5, "Ir1–O7": 2.09, "C6–O7": 1.26, "C6–C8": 1.47, "C8–C10": 1.47, "C10–C11": 1.5, "Ir1–O15": 2.06, "C10–O15": 1.27, "C16–C20": 1.51, "C20–O21": 1.31, "C20–C22": 1.49, "C22–C23": 1.45, "C23–C24": 1.5, "C23–O28": 1.27}, "bader_charge_e": -0.39, "bader_charges_e": {"Ir1": 0.52, "C2": 0.01, "C6": 0.8, "O7": -1.04, "C8": -0.11, "C10": 0.78, "C11": 0.01, "O15": -1.04, "C16": 0.01, "C20": 0.64, "O21": -1.0, "C22": -0.24, "C23": 0.79, "C24": 0.01, "O28": -1.04}, "work_function_eV": {"clean": 5.75, "with_it": 4.22}, "d_band_centre_of_the_bonded_atoms_when_clean_eV": -2.13, "largest_move_of_a_slab_atom_Å": 0.19, "wavenumbers_cm-1": "53i 60 60 71 78 93 102 116 124 138 141 142 168 174 187 192 215 234 242 243 251 254 274 304 307 369 383 450 476 490 495 534 559 597 602 614 662 812 851 884 923 959 968 978 981 987 991 995 996 1003 1149 1188 1212 1267 1300 1316 1336 1337 1339 1342 1390 1392 1395 1407 1414 1418 1419 1428 1452 1467 1502 2923 2926 2926 2946 2981 2992 2996 3005 3018 3037 3049 3051 3051", "structure_Å": "Ir1 0.00 0.00 2.02; C2 -4.04 -0.16 3.50; H3 -4.14 0.22 4.53; H4 -4.88 0.23 2.90; H5 -4.09 -1.26 3.53; C6 -2.73 0.29 2.94; O7 -1.74 -0.48 3.08; C8 -2.60 1.65 2.40; H9 -3.51 2.24 2.56; C10 -1.42 2.32 2.97; C11 -1.55 3.69 3.54; H12 -0.57 4.16 3.64; H13 -2.02 3.62 4.54; H14 -2.20 4.31 2.91; O15 -0.30 1.73 3.09; C16 1.57 -4.25 3.10; H17 2.60 -4.59 2.98; H18 1.38 -3.96 4.15; H19 0.89 -5.09 2.88; C20 1.24 -3.07 2.23; O21 -0.01 -2.68 2.22; C22 2.30 -2.16 1.73; C23 3.28 -1.55 2.61; C24 3.19 -1.62 4.10; H25 3.55 -2.60 4.45; H26 3.81 -0.84 4.55; H27 2.15 -1.51 4.44; O28 4.26 -0.89 2.14; Ir(s) -1.17 -0.85 -0.04; Ir(s) 1.62 -0.84 0.19; Ir(s) 0.26 1.55 0.01; Ir(s) -2.53 1.56 0.14; Ir(s) 0.18 -3.26 0.14; Ir(s) 3.00 -3.19 0.05; Ir(s) 4.38 -0.79 0.05"}}, "notes": ["Whatever has over nine atoms other than H is in a wider cell than the rest. Each energy is taken against its own cell's clean slab."], "run_times": ["a search for a fragment's poses with the learned potential PET-MAD (178 atoms): 690 s on 16 vCPUs (AMD EPYC).", "a search for a step's saddles with the learned potential PET-MAD (178 atoms): 1,265 s on 16 vCPUs (AMD EPYC).", "rev-vdW-DF2 search for a saddle and its ends in our DFT code, with the learned potential PET-MAD choosing the steps (178 atoms): 2,278 s on 16 vCPUs (AMD EPYC).", "rev-vdW-DF2 relaxation of a slab in our DFT code (150 atoms): 177 s on 16 vCPUs (AMD EPYC).", "a run of our DFT code that needed more memory, 2 runs (150 to 178 atoms): 260 to 373 s each on 16 vCPUs (AMD EPYC).", "rev-vdW-DF2 single point on a slab in our DFT code, with a search for lower electronic states, 2 runs (150 to 178 atoms): 812 to 962 s each on 32 vCPUs (AMD EPYC).", "r²SCAN+rVV10 single point on a slab in our DFT code, with a search for lower electronic states, 2 runs (150 to 178 atoms): 475 to 583 s each on 16 vCPUs (AMD EPYC).", "optB88-vdW single point on a slab in our DFT code, with a search for lower electronic states, 2 runs (150 to 178 atoms): 189 to 207 s each on 16 vCPUs (AMD EPYC).", "RPBE single point on a slab in our DFT code, with a search for lower electronic states, 2 runs (150 to 178 atoms): 123 to 181 s each on 16 vCPUs (AMD EPYC).", "rev-vdW-DF2 single point on a slab in our DFT code, with a search for lower electronic states (150 atoms): 111 s on 16 vCPUs (AMD EPYC).", "searches for saddles and their ends with a learned potential, and not DFT (178 atoms): 28 s on one shared H100.", "rev-vdW-DF2 force constants of an adsorbate by finite differences in our DFT code, 5 runs (178 atoms): 1,593 to 1,928 s each on 16 vCPUs (AMD EPYC)."]}